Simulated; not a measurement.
{"formula": "BaCO3", "space_group": "R3m", "property": "shifts of the vibrations at Γ with pressure", "method": {"name": "harmonic modes at Γ, from force constants by perturbation theory in r²SCAN, in cells with 2% less and more volume, with the shape and atoms relaxed", "program": "The DFT code, with our own scripts for the modes and their slopes", "known_error": "In our tests on 14 insulators without moments, half of 62 measured slopes, all under 10 cm⁻¹ per GPa, were met within 0.4, and nine in ten within 1.1."}, "notes": ["A Grüneisen parameter is −d ln ν/d ln V, and a slope is that times the frequency over the bulk modulus, both at zero pressure and 0 K.", "In our tests, two codes' Grüneisen parameters differed by up to 0.15 for lines above 170 cm⁻¹, and mostly by up to 0.4 for those from 90 to 150, and none under 90 was compared. For a line near 90 cm⁻¹ that pressure softens fast, they were −5.9 and −4.4.", "Polar modes are taken at their transverse frequencies.", "The remaining notes are on the crystal's structure and ground state.", "A real form can lie above another if it is made at high pressure or temperature. DFT can also misrank two forms, as r²SCAN puts rutile above anatase, and hcp Co above bcc.", "The gap in r²SCAN is typically 20 to 30% too narrow, by our tests."], "values": {"highest_mode_slope_cm-1_per_GPa": 2.8, "highest_mode_gruneisen_parameter": 0.07, "least_gruneisen_parameter_of_modes_from_50_cm-1": -0.06, "modes": [{"frequency_cm-1": 151, "symmetry": "A1", "allowed_in": "Raman and infrared", "gruneisen_parameter": 0.8, "slope_cm-1_per_GPa": 3.5, "kinetic_energy_and_motion": "O 56%, Ba 30%; shifts CO₃ groups"}, {"frequency_cm-1": 162, "symmetry": "E", "allowed_in": "Raman and infrared", "gruneisen_parameter": 2.1, "slope_cm-1_per_GPa": 9.4, "kinetic_energy_and_motion": "O 62%, Ba 27%; shifts CO₃ groups"}, {"frequency_cm-1": 172, "symmetry": "A2", "allowed_in": "neither Raman nor infrared", "gruneisen_parameter": 3.85, "slope_cm-1_per_GPa": 18.3, "kinetic_energy_and_motion": "O 100%; turns CO₃ groups"}, {"frequency_cm-1": 199, "symmetry": "E", "allowed_in": "Raman and infrared", "gruneisen_parameter": 1.41, "slope_cm-1_per_GPa": 7.8, "kinetic_energy_and_motion": "O 95%; turns CO₃ groups"}, {"frequency_cm-1": 692, "symmetry": "E", "allowed_in": "Raman and infrared", "gruneisen_parameter": 0.12, "slope_cm-1_per_GPa": 2.2, "kinetic_energy_and_motion": "O 92%; bends CO₃ groups"}, {"frequency_cm-1": 860, "symmetry": "A1", "allowed_in": "Raman and infrared", "gruneisen_parameter": -0.06, "slope_cm-1_per_GPa": -1.3, "kinetic_energy_and_motion": "C 80%, O 20%; bends CO₃ groups"}, {"frequency_cm-1": 1076, "symmetry": "A1", "allowed_in": "Raman and infrared", "gruneisen_parameter": 0.08, "slope_cm-1_per_GPa": 2.3, "kinetic_energy_and_motion": "O 100%; stretches C–O symmetrically"}, {"frequency_cm-1": 1412, "symmetry": "E", "allowed_in": "Raman and infrared", "gruneisen_parameter": 0.07, "slope_cm-1_per_GPa": 2.8, "kinetic_energy_and_motion": "C 74%, O 26%; stretches C–O antisymmetrically"}], "bulk_modulus_GPa": 36, "percent_change_of_axes_for_1_percent_of_volume": {"a": 0.0, "c": 1.0}}, "measured": ["Measured on BaCO3 (witherite, Pnma): bulk modulus 50 GPa (diamond-anvil direct volume measurement).", "Measured on BaCO3 (witherite, Pnma): bulk modulus 50.4 GPa (single crystal, 298 K, high-pressure X-ray diffraction)."], "structure": {"cell": {"a": 5.359, "c": 9.034}, "sites": [["Ba", "3a", 0, 0, 0], ["C", "3a", 0, 0, 0.4413], ["O", "9b", 0.1388, 0.8612, 0.4384]], "relaxed_in": "r²SCAN", "starting_structure": "a calculated one from the Materials Project"}, "ground_state": {"method": "r²SCAN", "program": "dft", "energy_above_hull_meV_per_atom": 21, "magnetic_order": "none"}, "notes_on_the_results": {"notes": ["A separate calculation of its harmonic spectrum, by frozen waves, found no imaginary mode at its own wavevectors.", "The remaining notes are on the crystal's structure and ground state.", "The crystal lies 21 meV per atom above another structure of this formula, a measured one (COD 9013804) in space group Pnma."]}, "run_times": {"this_property": ["r²SCAN relaxation in a fixed cell, 7 runs (5 atoms, 484 k-points): from 9 s (2 steps) to 14 s (4 steps) on 4 vCPUs (AMD EPYC), summing to 79 s.", "r²SCAN DFPT Γ-point phonons with their ground state, 3 runs (5 atoms, 175 k-points): 11 s each on 4 vCPUs (AMD EPYC), summing to 33 s.", "Together these used 7.5 vCPU-minutes."]}}